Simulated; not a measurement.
{"formula": "ScHfCo2", "space_group": "P4/mmm", "property": "Bader charges", "method": {"name": "r²SCAN, with Bader's analysis of the density", "program": "our DFT code", "known_error": "In our tests on over 100 crystals, our DFT code's and VASP's mean charges of an element differed by 0.01 e in the median, and by about 0.3 e at most, in perchlorates, where our DFT code's match a calculation with all the electrons."}, "notes": ["A Bader charge is not an oxidation state: in a salt it's usually smaller, and in an alloy it also counts how the atoms share the space.", "Our own script averages the atoms' charges, and gives any maximum of the density on a bond between two like atoms of a non-metal or metalloid to those atoms.", "Electrons between the atoms, as in an electride, count as an atom's unless the density has a maximum there.", "The values leave out spin–orbit coupling.", "The remaining notes are on the crystal's structure and ground state.", "r²SCAN can give a metal moments that are too large, or that the real one lacks, and can choose the wrong order."], "structure": {"cell": {"a": 4.46, "c": 3.143}, "sites": [["Sc", "1a", 0, 0, 0], ["Hf", "1c", 0.5, 0.5, 0], ["Co", "2e", 0, 0.5, 0.5]], "relaxed_in": "r²SCAN", "starting_structure": "a calculated one from the Open Quantum Materials Database"}, "values": {"mean_charges_e": {"Sc": 1.47, "Hf": 1.31, "Co": -1.39}, "mean_basin_volumes_Å3": {"Sc": 10.4, "Hf": 14.5, "Co": 18.8}}, "ground_state": {"method": "r²SCAN", "program": "our DFT code", "energy_above_hull_meV_per_atom": 0, "magnetic_order": "ferromagnetic"}, "run_times": {"this_property": ["Our DFT code, r²SCAN single point with Bader charges (4 atoms, 3,328 k-points, spin-polarised): 2.6 min on 4 vCPUs (Intel Xeon)."]}}